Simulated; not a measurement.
{"formula": "YRuB2", "space_group": "Pnma", "property": "optical response and colour of a metal", "method": {"name": "r²SCAN", "program": "dft", "known_error": "In our tests on 21 metals, its reflectance near 633 nm missed the measured one by 4 percentage points in the median, but by 19 to 28 in copper, TiN and AuAl₂, and in an earlier test by 38 in VN."}, "notes": ["The spectrum is that of independent particles, without local fields or spin–orbit coupling. The free electrons' damping isn't calculated, but taken as 0.1 eV. The transitions between bands are smeared by 0.1 eV, and their lifetimes, which would smooth peaks and dips, are left out.", "A reflectance is a flat surface's at normal incidence, and the colour is that of its mirror reflection in daylight. They and ε are means over polarisations. The film is free-standing and has that mean ε, and the sunlight is AM1.5G. The sphere is far smaller than the wavelength, and a value for a range is a mean over photon energy. The dip is the lowest clear local minimum from 390 to 750 nm, and its place is only rough.", "The lowest plasmon is taken as the first energy at which ε₁ rises through zero with an ε₂ under 2, or under 5 if that zero is sharp. The strongest peak of energy loss can lie far higher. Over 8 eV ε₁ often grazes zero, so the plasmon can be many eV wide, and another zero could have counted. Its energy hasn't been tested against measurement."], "structure": {"cell": {"a": 5.9, "b": 5.308, "c": 6.353}, "sites": [["Y", "4c", 0.0106, 0.25, 0.1635], ["Ru", "4c", 0.1814, 0.25, 0.682], ["B", "8d", 0.1304, 0.5847, 0.4608]], "relaxed_in": "r²SCAN", "starting_structure": "a calculated one from the Materials Project"}, "values": {"unscreened_plasma_energy_of_free_electrons_eV": 2.24, "least_unscreened_plasma_energy_over_polarisations_eV": 2.13, "polarisation_of_plasmon_and_onset": "none, as they are those of the mean ε", "lowest_plasmon_eV": 19.04, "interband_onset_eV": null, "reflectance_percent": {"450 nm": 42, "550 nm": 51, "633 nm": 52, "650 nm": 52}, "permittivity_at_633_nm": {"ε1": 7.0, "ε2": 23}, "dip_in_reflectance": {"wavelength_nm": 460, "reflectance_percent": 41}, "interband_ε2": {"0.5 eV": 43, "0.75 eV": 21, "1 eV": 18, "1.25 eV": 19, "1.5 eV": 24, "2 eV": 23, "3 eV": 15, "5 eV": 9.5}, "colour_CIELAB": {"L*": 76, "a*": 1, "b*": 9, "C*": 9}, "sunlight_absorbed_by_an_opaque_piece_percent": 50, "daylight_through_a_10_nm_film_percent": 25, "width_of_hyperbolic_range_eV": 0.0, "absorption_of_a_small_sphere_in_water_um2_per_um3": {"400 to 700 nm": 13, "700 to 1350 nm": 4.5}, "mean_interband_ε2_from_800_to_2500_nm": 22}, "ground_state": {"method": "r²SCAN", "program": "dft", "energy_above_hull_meV_per_atom": 2, "magnetic_order": "none"}, "notes_on_the_results": {"notes": ["The free electrons' plasma energy is 2.24 eV (2.2 along a, 2.4 along b and 2.1 along c). The mean ε₁ first rises through zero at 0.75 eV, but with an ε₂ of 22 that is too damped to count as a plasmon. The lowest zero that is sharp, or has little loss, is the plasmon at 19.04 eV.", "Up to 8 eV, the mean ε₂ of the transitions between bands has a local peak of 23 at 2.0 eV. It is already over 1 at 0.3 eV, the lowest energy that is looked at, so no onset is given. A clear window, in which it stays under 1 just above the plasmon, is looked for only where the plasmon lies under 5 eV.", "At 633 nm, depending on the polarisation, it reflects 48% along a, 56% along b and 53% along c, a contrast of 8 points.", "The absorption of a small sphere of it in water has no strong, clear peak between 0.5 and 5 eV, but rises to 48 μm² per μm³ by 5 eV. The sphere's plasmon needs ε₁ near −3.5 and a small ε₂.", "From 5.53 eV to 7.36 eV, ε₁ is negative for one polarisation and positive for another, and that is the widest of several such stretches. But to count as hyperbolic it has to be larger in size than ε₂ in both, and no such range is 0.05 eV wide. Within that stretch it comes nearest at 6.33 eV, where ε is −0.89 + 7.1i along a, 0.88 + 7.1i along b and −0.16 + 8.4i along c."]}, "run_times": {"this_property": ["r²SCAN single point with independent-particle optics (16 atoms, 300 k-points, 104 empty bands): 36 min on 4 vCPUs (AMD EPYC)."]}}